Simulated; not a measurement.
{"formula": "HfTi3In2C2", "space_group": "P3m1", "property": "optical response and colour of a metal", "method": {"name": "r²SCAN", "program": "dft", "known_error": "In our tests on 21 metals, its reflectance near 633 nm missed the measured one by 4 percentage points in the median, but by 19 to 28 in copper, TiN and AuAl₂, and in an earlier test by 38 in VN."}, "notes": ["The spectrum is that of independent particles, without local fields or spin–orbit coupling. The free electrons' damping isn't calculated, but taken as 0.1 eV. The transitions between bands are smeared by 0.1 eV, and their lifetimes, which would smooth peaks and dips, are left out.", "A reflectance is a flat surface's at normal incidence, and the colour is that of its mirror reflection in daylight. They and ε are means over polarisations. The film is free-standing and has that mean ε, and the sunlight is AM1.5G. The sphere is far smaller than the wavelength, and a value for a range is a mean over photon energy.", "The lowest plasmon is taken as the first energy at which ε₁ rises through zero with an ε₂ under 2, or under 5 if that zero is sharp. The strongest peak of energy loss can lie far higher. Over 8 eV ε₁ often grazes zero, so the plasmon can be many eV wide, and another zero could have counted. Its energy hasn't been tested against measurement."], "values": {"unscreened_plasma_energy_of_free_electrons_eV": 3.7, "least_unscreened_plasma_energy_over_polarisations_eV": 1.73, "polarisation_of_plasmon_and_onset": "across c", "lowest_plasmon_eV": 14.96, "interband_onset_eV": null, "reflectance_percent": {"450 nm": 47, "550 nm": 52, "633 nm": 52, "650 nm": 51}, "permittivity_at_633_nm": {"ε1": 6.4, "ε2": 21}, "interband_ε2": {"0.5 eV": 23, "0.75 eV": 30, "1 eV": 27, "1.25 eV": 18, "1.5 eV": 22, "2 eV": 21, "3 eV": 12, "5 eV": 12}, "colour_CIELAB": {"L*": 77, "a*": -1, "b*": 5, "C*": 5}, "sunlight_absorbed_by_an_opaque_piece_percent": 48, "daylight_through_a_10_nm_film_percent": 23, "width_of_hyperbolic_range_eV": 0.0, "absorption_of_a_small_sphere_in_water_um2_per_um3": {"400 to 700 nm": 14, "700 to 1350 nm": 5.1}, "mean_interband_ε2_from_800_to_2500_nm": 24}, "structure": {"cell": {"a": 3.183, "c": 14.304}, "sites": [["Hf", "1a", 0, 0, 0], ["Ti", "1a", 0, 0, 0.3452], ["Ti", "1b", "1/3", "2/3", 0.4985], ["Ti", "1b", "1/3", "2/3", 0.8356], ["In", "1a", 0, 0, 0.667], ["In", "1b", "1/3", "2/3", 0.1775], ["C", "1c", "2/3", "1/3", 0.4216], ["C", "1c", "2/3", "1/3", 0.9111]], "relaxed_in": "r²SCAN", "starting_structure": "a calculated one from the Open Quantum Materials Database"}, "ground_state": {"method": "r²SCAN", "program": "dft", "energy_above_hull_meV_per_atom": 18, "magnetic_order": "none"}, "notes_on_the_results": {"notes": ["The free electrons' plasma energy is 3.70 eV (4.4 across c and 1.7 along c). The plasmon is given for light polarised across c, where the crystal conducts best. That polarisation's ε₁ first rises through zero at 1.22 eV, but with an ε₂ of 22 that is too damped to count as a plasmon. The lowest zero that is sharp, or has little loss, is the plasmon at 14.96 eV.", "Up to 8 eV, the mean ε₂ of the transitions between bands has a local peak of 32 at 0.8 eV. For light polarised across c, the ε₂ of the transitions between bands is already over 1 at 0.3 eV, the lowest energy that is looked at, so no onset is given. A clear window, in which it stays under 1 just above the plasmon, is looked for only where the plasmon lies under 5 eV.", "At 633 nm, depending on the polarisation, it reflects 54% across c and 48% along c, a contrast of 6 points.", "The absorption of a small sphere of it in water has no strong, clear peak between 0.5 and 5 eV, but rises to 46 μm² per μm³ by 5 eV. The sphere's plasmon needs ε₁ near −3.5 and a small ε₂.", "From 4.05 eV to 5.00 eV, ε₁ is negative for one polarisation and positive for another, and that is the widest of several such stretches. But to count as hyperbolic it has to be larger in size than ε₂ in both, and no such range is 0.05 eV wide. Within that stretch it comes nearest at 4.56 eV, where ε is −2.6 + 12i across c and 3.8 + 19i along c."]}, "run_times": {"this_property": ["r²SCAN single point with independent-particle optics (8 atoms, 576 k-points, 109 bands, k·p interpolation between the k-points): 93 s on 4 vCPUs (AMD EPYC)."]}}